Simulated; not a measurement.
{"formula": "Sr2AcPaSb4", "space_group": "P2/m", "property": "Mössbauer parameters", "of": {"nucleus": "121Sb"}, "method": {"name": "r²SCAN+rVV10", "program": "dft", "known_error": "In our tests its isomer shifts missed 16 measured ones by 0.5 mm/s on average, and its quadrupole couplings missed 83 measured ones of various elements, three of them Sb's, by 10% in the median."}, "notes": ["The parameters are for atoms at rest. Velocities are for the γ ray of 37.13 keV. The coupling is eQVzz, for the ground level's tabulated quadrupole moment Q of −543 mb (Stone, IAEA, INDC(NDS)-0833, 2021). A site's number counts its element's sites in the structure's order.", "The isomer shift is against InSb, from the density at the nucleus by a straight line that is fitted to the measured shifts of 16 sites. In our tests that line put InSb itself at +0.47 mm/s, and not at zero. How well it ranks similar crystals hasn't been tested.", "Spin–orbit coupling is left out, which can move the gradients at and beside Pa and Sb. In our tests it moved some heavy elements' by next to nothing, and Bi's in Bi₂Se₃ by over half.", "The remaining notes are on the crystal's structure and ground state.", "Few compounds of Pa have been made, so a missing competing phase is likelier than usual.", "The ground state's two gaps alone don't show whether spin–orbit coupling has inverted the bands.", "With spin–orbit coupling a gap in r²SCAN+rVV10 is usually too narrow, unless the bands are inverted, so it needn't be nearer the real one than the gap without."], "caution": "The crystal's structure or ground state is in some doubt; see the notes after the results.", "values": {"sites": {"Sb1": {"isomer_shift_mm_per_s": 1.0, "quadrupole_coupling_mm_per_s": 0.88, "Vzz_1e21_V_per_m2": -2.0, "asymmetry": 0.76, "Vzz_axis": "along b"}, "Sb2": {"isomer_shift_mm_per_s": 1.0, "quadrupole_coupling_mm_per_s": 1.57, "Vzz_1e21_V_per_m2": -3.58, "asymmetry": 0.64, "Vzz_axis": "along its bonds to Ac and Sr"}}, "mean_isomer_shift_mm_per_s": 1.0}, "structure": {"cell": {"a": 8.056, "b": 4.651, "c": 8.053, "beta": 109.3}, "sites": [["Sr", "1a", 0, 0, 0], ["Sr", "1e", 0.5, 0.5, 0], ["Ac", "1f", 0, 0.5, 0.5], ["Pa", "1g", 0.5, 0, 0.5], ["Sb", "2m", 0.2678, 0, 0.7345], ["Sb", "2n", 0.2773, 0.5, 0.2752]], "relaxed_in": "r²SCAN+rVV10", "starting_structure": "a calculated one from the Alexandria database"}, "ground_state": {"method": "r²SCAN+rVV10", "program": "dft", "energy_above_hull_meV_per_atom": 33, "magnetic_order": "none"}, "notes_on_the_results": {"notes": ["By Löwdin's projections, Sb1's valence shell holds 1.46 s and 3.79 p electrons, of which the p orbital along the axis of Vzz holds 1.28 electrons, and the two across it 1.25 each on average; Sb2's valence shell holds 1.47 s and 3.75 p electrons, of which the p orbital along the axis of Vzz holds 1.28 electrons, and the two across it 1.24 each on average. These counts move charge from anions to cations, so they compare only between sites with like neighbours, and to about 0.03 electron. In our tests an imbalance of under 0.2 electron followed the gradient poorly. In a few test crystals an s electron was worth about −19 mm/s of shift, and a p electron +1.", "The remaining notes are on the crystal's structure and ground state.", "In r²SCAN+rVV10, a gap as narrow as this crystal's is often half the real one, or less."]}, "run_times": {"this_property": ["r²SCAN+rVV10 single point with electric field gradients (8 atoms, 128 k-points): 53 s on 4 vCPUs (Intel Xeon).", "r²SCAN+rVV10 single point (8 atoms, 128 k-points): 64 s on 4 vCPUs (Intel Xeon).", "Together these used 7.8 vCPU-minutes."]}}